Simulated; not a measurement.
{"formula": "Au(BF4)F", "space_group": "P4/n", "property": "vacancy", "of": {"defect": "B vacancy", "charge": 0}, "method": {"name": "r²SCAN supercell, relaxed in a fixed cell", "program": "dft", "known_error": "In 25 pure metals the vacancy's energy was 0.3 eV from the measured one on average and up to 1.1 eV off, and five vacancies other than O's in compounds with a gap were 0.2 to 1.1 eV too low; no alloy or metallic compound was checked, and of magnetic compounds only two oxides, whose O vacancies were 0.3 and 0.9 eV too high."}, "notes": ["Only the neutral defect was calculated, though in a crystal with a gap a charged one may cost less.", "The values leave out spin–orbit coupling.", "The remaining notes are on the crystal's structure and ground state.", "With spin–orbit coupling a gap in r²SCAN is usually too narrow, so it needn't be nearer the real one than the gap without.", "r²SCAN can choose the wrong magnetic order, or give one to a crystal that really has none."], "caution": "The crystal's structure or ground state is in some doubt; see the notes after the results.", "structure": {"origin_choice": 2, "cell": {"a": 6.693, "c": 4.079}, "sites": [["Au", "2c", 0.25, 0.25, 0.1644], ["B", "2a", 0.25, 0.75, 0], ["F", "2c", 0.25, 0.25, 0.6645], ["F", "8g", 0.1017, 0.6628, 0.8034]], "relaxed_in": "r²SCAN", "starting_structure": "a guess, made by putting other elements into another crystal's structure, and relaxing or resizing it with learned potentials"}, "values": {"formation_energy_with_its_atom_put_in_its_element_eV": null, "element_as": null, "change_of_net_moment_muB": null}, "ground_state": {"method": "r²SCAN", "program": "dft", "energy_above_hull_meV_per_atom": 34, "magnetic_order": "antiferromagnetic"}, "notes_on_the_results": {"notes": ["Its energy isn't settled. Of the 69 atoms over 5.0 Å away, it moves 2 by more than the 0.5 Å that is allowed. The largest such move is F's 0.54 Å, so the supercell may be too small for it, or the crystal unstable. The crystal itself has a lower form, into which the defect lets it relax. With the atom put back, the supercell of 112 atoms relaxes to 11 meV per atom under the crystal, or 1.23 eV in all. There F has moved furthest, by 0.57 Å, and to within 0.1 Å the space group is P2_1/c. In a supercell of 112 atoms that repeats every 12.5 Å, the calculation gave 8.76 eV for the vacancy, against α-rhombohedral B (space group R-3m). The vacancy is set against the supercell relaxed without it, which lies 1.23 eV under the undistorted crystal. A lone vacancy's energy in this crystal may be very different, so nothing here counts as a value. A learned potential (PET-OMat) finds the crystal itself ready to distort, as DFT does, so DFT started from the undistorted crystal. There was no general search for other minima, and one may be lower. Three further starting structures for DFT had a new bond between two of the vacancy's anions, or one anion moved into the empty site. Those gave no clearly lower form.", "The remaining notes are on the crystal's structure and ground state.", "Without a U, the gap in r²SCAN of a compound with moments on an open d shell can be several times too narrow."]}, "run_times": {"this_property": ["The learned potential PET-OMat, relaxations of a supercell with a vacancy (111 atoms, 1 defect position): 4.2 min on 16 vCPUs (AMD EPYC).", "r²SCAN relaxation in a fixed cell, 5 runs (2×2×2 k-mesh, spin-polarised): from 4.0 min (112 atoms, 11 steps) to 9.5 min (111 atoms, 19 steps) on 16 vCPUs, summing to 37 min.", "r²SCAN single point, 14 runs (spin-polarised): from 10 s (28 atoms, 32 k-points) to 5.7 min (111 atoms, 2×2×2 k-mesh) on 16 vCPUs, summing to 35 min.", "Together these used 20 vCPU-hours.", "Its runs, timed or not, include those on the perfect crystal, but not any shared ones behind its element's energy."]}}